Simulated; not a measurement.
{"material": "amorphous SiO₂/largely crystalline HfO₂ with an oxide layer of 50% Nb and 50% Sn", "family": "dipole layers between amorphous silica and largely crystalline hafnia", "design": {"dopant": "Sn", "codopant": "Nb", "share": 50}, "added_cations_1e14_per_cm2": {"Nb": 3.63, "Sn": 3.63}, "method": "Learned potentials made this structure. NEP89 quenched the two films, and PET-MAD relaxed them, and then, with every mass set to 25 u, melted the middle of the stack at 5000 K, held it at 3200 K for 4.5 ps, cooled it to 1400 K in 9 ps and then to 100 K, and relaxed it. r²SCAN at 500 eV (PAW, Γ point, dipole correction) then relaxed it for up to 12 steps, towards 0.12 eV/Å. Atoms tagged 0 stayed where the potentials put them, and those tagged 2 moved as one body. The undoped stacks' and crystalline oxides' values were calculated beforehand in the DFT code, with the same PAW files. A threshold shift is the vacuum step of a blank, which is the same stack with a layer of HfO₂, less this stack's.", "check_against_measurements": "This method missed its check: for six elements, differences between mean shifts were 0.32 V off, where 0.25 was allowed and predicting no change gives 0.44. That supports a large change's direction, and not its size. The other quantities are unchecked. No measured shift was compared for Nb. No measured shift was compared for Sn.", "limits": "There is no silicon channel, gate metal or fixed charge, and the layer was put at the interface by hand. The potentials have no explicit long-range electrostatics. PET-MAD's energies favour large dipoles more than r²SCAN's do, so it probably exaggerates differences between layers. The slab's free faces can set its gap. The melt's height is fixed by an assumed volume for each oxide, which the added thickness mostly repeats.", "note": "This is one small glass. Its step scatters from glass to glass by 0.6 to 1.2 V, depending on the layer, so only the mean of many is a prediction. A state's shares are as the DFT code divides it among the atoms, and another division would give other shares.", "zero_of_the_shifts": "The blank only adds HfO₂ to HfO₂, which should shift nothing, yet its vacuum step lies 0.26 ± 0.05 V from that of the stack with no layer, for an unknown cause. So the zero of these shifts is unsure by about that much, and those from the blank were mostly more negative than the measured ones. This layer's mean shift is negative from the blank and positive from the stack with no layer, so the calculation doesn't show which way it moves a threshold.", "threshold_shift_of_all_cells_V": {"mean": -0.095, "standard_error": 0.073, "cells": 119, "mean_from_the_stack_with_no_layer": 0.182}, "r2SCAN": {"vacuum_step_hafnia_less_silica_eV": -2.327, "slab_gap_eV": 3.722, "highest_filled_state_shares": {"O": 0.96, "Si": 0.03, "Hf": 0.01, "Sn": 0.0, "Nb": 0.0}, "lowest_empty_state_shares": {"O": 0.48, "Si": 0.01, "Hf": 0.17, "Sn": 0.19, "Nb": 0.15}, "threshold_shift_V": 1.061, "largest_force_left_eV_per_angstrom": 0.108, "dopants": {"Nb": {"effective_coordination_number": 4.58, "oxygen_bond_angstrom": 1.909, "share_of_its_oxygens_on_Si": 0.18, "share_of_its_oxygens_on_Hf": 0.53}, "Sn": {"effective_coordination_number": 4.73, "oxygen_bond_angstrom": 1.999, "share_of_its_oxygens_on_Si": 0.5, "share_of_its_oxygens_on_Hf": 0.35}}, "Si_O_Si_bridges": 42, "oxygens_on_one_Si": 12, "O_O_bonds": 0}, "structure_from_the_learned_potentials": {"cell_angstrom": [10.5, 10.5, 30.0], "elements": "O O Si O O O O O O Si Si O Si Si Si O O O Si O O O Si O O O Si Si O O Si O O O Si O Si O O Si O O O O O Si O Si O Si Si O O Si Si Si O O O O O Si O O O O Si Si O O O O Hf O O Hf Hf O O Hf O O O Hf O O O O O O O O O Hf O O O Hf Hf O O Hf O Hf O O Hf O Hf O Hf O O O Hf O Hf Hf O O O O O Hf Hf O Hf Hf Hf Hf O O O O O O Hf O O O O Hf O O O O O O Sn O O Nb O O Sn Nb O Nb O O O O Nb O O O Sn O O Sn", "tags": "01111011100000101111101111100001011011100010001001100011011011101101010121122121111122211211222211222111122221212111122222112112111111221122222211111111111111111111111111", "positions_angstrom": [[4.499, 5.243, 8.257], [1.851, 2.596, 10.066], [4.735, 4.362, 12.389], [6.8, 7.038, 18.381], [2.059, 9.0, 16.865], [5.368, 9.921, 8.087], [5.557, 7.059, 15.718], [9.598, 0.144, 10.108], [0.007, 6.133, 10.341], [0.792, 3.009, 8.908], [7.914, 2.068, 6.633], [8.447, 5.785, 8.767], [2.76, 0.124, 5.893], [0.438, 2.083, 6.123], [9.032, 6.655, 9.928], [2.792, 8.955, 5.48], [1.476, 6.47, 12.491], [9.214, 8.202, 9.451], [1.3, 6.928, 10.932], [7.951, 6.635, 11.123], [0.72, 7.178, 15.501], [0.823, 3.657, 5.738], [4.843, 8.592, 10.764], [5.895, 1.162, 10.039], [8.856, 8.903, 11.976], [7.91, 1.918, 11.385], [1.323, 2.508, 11.618], [3.788, 9.513, 8.28], [1.086, 4.467, 8.189], [6.609, 2.054, 5.628], [2.963, 7.455, 6.31], [5.035, 7.342, 9.736], [4.731, 3.863, 6.003], [5.445, 2.99, 11.904], [4.172, 5.994, 9.713], [4.02, 1.155, 5.474], [1.652, 4.95, 13.033], [3.205, 7.717, 14.781], [4.162, 8.284, 12.205], [8.201, 5.135, 7.31], [9.337, 1.757, 5.88], [6.716, 5.608, 6.741], [10.494, 1.608, 11.913], [8.079, 3.522, 7.337], [2.84, 0.066, 7.512], [6.01, 0.874, 8.503], [4.775, 5.188, 10.99], [5.057, 2.26, 6.161], [9.622, 5.495, 6.539], [9.363, 1.626, 10.738], [6.295, 1.704, 11.482], [3.342, 8.028, 7.787], [1.396, 0.926, 5.433], [5.08, 5.308, 6.728], [1.868, 8.346, 15.386], [7.466, 8.004, 11.871], [7.493, 1.018, 7.824], [2.439, 1.759, 12.511], [5.439, 4.719, 13.827], [1.676, 6.366, 6.327], [2.603, 6.421, 10.066], [5.364, 0.571, 14.034], [9.83, 2.798, 9.687], [4.261, 6.503, 5.93], [3.77, 9.542, 9.932], [7.998, 7.945, 15.714], [0.707, 5.04, 6.677], [9.808, 9.133, 10.647], [0.707, 1.94, 7.705], [3.172, 4.454, 12.798], [5.08, 1.998, 7.774], [5.774, 0.556, 12.48], [9.152, 4.723, 23.028], [5.595, 10.212, 20.905], [1.178, 9.431, 14.369], [3.9, 2.136, 24.134], [7.4, 2.137, 24.136], [5.784, 7.444, 20.619], [5.649, 6.085, 24.509], [5.58, 8.939, 19.18], [3.969, 10.391, 18.844], [3.228, 3.038, 15.097], [9.376, 10.19, 20.894], [9.444, 8.991, 19.123], [0.396, 8.86, 22.752], [9.153, 3.281, 24.558], [3.9, 8.859, 22.749], [10.115, 3.138, 17.186], [8.37, 0.812, 15.534], [3.904, 6.137, 22.55], [6.07, 9.673, 14.564], [9.016, 9.749, 17.308], [7.394, 8.858, 22.751], [9.145, 9.972, 23.035], [7.398, 6.139, 22.55], [9.146, 0.837, 24.508], [2.188, 0.1, 20.814], [0.354, 1.111, 20.517], [5.648, 9.975, 23.038], [7.405, 3.609, 22.742], [2.149, 3.278, 24.552], [9.734, 1.154, 16.887], [5.613, 4.915, 20.871], [5.462, 3.667, 18.791], [5.959, 2.057, 19.978], [0.4, 6.14, 22.549], [5.653, 4.725, 23.027], [5.649, 0.84, 24.515], [0.397, 7.382, 24.138], [7.451, 4.432, 19.047], [3.899, 7.383, 24.138], [4.0, 5.158, 18.75], [9.144, 8.527, 24.563], [1.717, 5.022, 16.993], [0.2, 6.379, 20.474], [0.491, 0.083, 18.696], [7.34, 6.083, 20.345], [0.398, 2.136, 24.132], [2.148, 6.083, 24.505], [3.902, 3.607, 22.74], [2.148, 0.836, 24.505], [0.396, 0.888, 22.549], [5.012, 2.616, 17.27], [9.288, 3.502, 19.167], [7.395, 7.383, 24.139], [2.129, 5.394, 20.741], [2.151, 4.095, 18.882], [2.148, 9.97, 23.033], [7.557, 0.911, 20.363], [4.068, 6.284, 20.425], [0.165, 5.183, 18.839], [9.157, 4.957, 20.914], [1.077, 4.603, 14.51], [3.579, 2.922, 19.855], [3.906, 0.888, 22.551], [2.148, 8.526, 24.561], [4.078, 1.114, 20.431], [8.527, 1.626, 18.525], [7.396, 0.889, 22.552], [0.4, 3.608, 22.738], [5.645, 8.53, 24.567], [2.152, 4.722, 23.027], [9.149, 6.085, 24.507], [5.651, 3.283, 24.553], [9.944, 7.423, 17.875], [2.257, 2.613, 17.56], [7.505, 9.605, 19.431], [0.8, 1.571, 15.371], [2.234, 9.315, 18.805], [0.765, 2.901, 19.828], [6.426, 8.942, 11.012], [1.629, 3.309, 15.953], [9.052, 2.246, 20.821], [0.837, 3.985, 12.019], [1.988, 0.64, 14.025], [10.474, 6.078, 16.801], [0.899, 8.186, 19.862], [7.474, 9.676, 16.049], [8.798, 5.507, 16.281], [6.757, 7.465, 13.203], [5.99, 1.872, 14.692], [6.222, 4.7, 16.68], [7.014, 6.428, 16.604], [3.839, 0.216, 14.401], [6.141, 9.599, 17.296], [0.837, 8.532, 10.908], [5.188, 3.473, 15.454], [8.917, 7.411, 20.355], [3.656, 7.919, 19.309], [4.99, 7.911, 13.984]]}, "structure_after_r2SCAN": {"cell_angstrom": [10.5, 10.5, 30.0], "elements": "O O Si O O O O O O Si Si O Si Si Si O O O Si O O O Si O O O Si Si O O Si O O O Si O Si O O Si O O O O O Si O Si O Si Si O O Si Si Si O O O O O Si O O O O Si Si O O O O Hf O O Hf Hf O O Hf O O O Hf O O O O O O O O O Hf O O O Hf Hf O O Hf O Hf O O Hf O Hf O Hf O O O Hf O Hf Hf O O O O O Hf Hf O Hf Hf Hf Hf O O O O O O Hf O O O O Hf O O O O O O Sn O O Nb O O Sn Nb O Nb O O O O Nb O O O Sn O O Sn", "tags": "01111011100000101111101111100001011011100010001001100011011011101101010121122121111122211211222211222111122221212111122222112112111111221122222211111111111111111111111111", "positions_angstrom": [[4.499, 5.243, 8.257], [1.885, 2.674, 10.063], [5.05, 4.508, 12.355], [7.553, 7.489, 18.4], [2.755, 9.366, 16.972], [5.368, 9.921, 8.087], [6.253, 7.431, 15.734], [9.926, 0.216, 9.936], [0.125, 6.131, 10.316], [0.792, 3.009, 8.908], [7.914, 2.068, 6.633], [8.447, 5.785, 8.767], [2.76, 0.124, 5.893], [0.438, 2.083, 6.123], [9.174, 6.683, 9.839], [2.792, 8.955, 5.48], [1.665, 6.537, 12.446], [9.435, 8.207, 9.295], [1.444, 6.921, 10.873], [8.125, 6.787, 11.056], [1.425, 7.483, 15.621], [0.823, 3.657, 5.738], [5.014, 8.652, 10.729], [5.901, 1.208, 10.044], [9.115, 9.088, 11.759], [8.055, 1.79, 11.318], [1.464, 2.556, 11.639], [3.788, 9.513, 8.28], [1.086, 4.467, 8.189], [6.609, 2.054, 5.628], [2.963, 7.455, 6.31], [5.15, 7.398, 9.698], [4.731, 3.863, 6.003], [5.723, 3.093, 11.934], [4.315, 6.027, 9.696], [4.02, 1.155, 5.474], [1.97, 5.067, 13.057], [3.84, 8.057, 14.912], [4.53, 8.37, 12.256], [8.201, 5.135, 7.31], [9.337, 1.757, 5.88], [6.716, 5.608, 6.741], [10.63, 1.662, 11.894], [8.079, 3.522, 7.337], [2.84, 0.066, 7.512], [6.01, 0.874, 8.503], [5.043, 5.249, 10.919], [5.057, 2.26, 6.161], [9.622, 5.495, 6.539], [9.526, 1.608, 10.696], [6.439, 1.744, 11.447], [3.342, 8.028, 7.787], [1.396, 0.926, 5.433], [5.08, 5.308, 6.728], [2.515, 8.689, 15.52], [7.732, 8.212, 11.725], [7.493, 1.018, 7.824], [2.668, 1.813, 12.434], [5.847, 4.998, 13.71], [1.676, 6.366, 6.327], [2.748, 6.375, 10.061], [5.838, 0.873, 14.136], [9.855, 2.856, 9.692], [4.261, 6.503, 5.93], [3.836, 9.532, 9.947], [8.687, 8.391, 15.693], [0.707, 5.04, 6.677], [10.076, 9.185, 10.434], [0.707, 1.94, 7.705], [3.487, 4.589, 12.781], [5.08, 1.998, 7.774], [5.955, 0.666, 12.546], [10.037, 5.243, 23.062], [6.479, 10.713, 20.935], [1.745, 9.724, 14.512], [4.785, 2.656, 24.167], [8.285, 2.657, 24.169], [6.642, 7.935, 20.672], [6.534, 6.606, 24.542], [6.434, 9.399, 19.226], [4.808, 10.866, 18.881], [3.923, 3.45, 15.15], [10.226, 10.667, 20.92], [10.285, 9.442, 19.072], [1.281, 9.38, 22.786], [10.038, 3.801, 24.591], [4.785, 9.379, 22.782], [10.861, 3.672, 17.241], [8.982, 1.328, 15.558], [4.789, 6.657, 22.583], [6.607, 10.02, 14.672], [9.798, 10.228, 17.252], [8.28, 9.378, 22.784], [10.03, 10.492, 23.069], [8.283, 6.659, 22.583], [10.031, 1.357, 24.541], [3.056, 0.564, 20.854], [1.206, 1.574, 20.546], [6.533, 10.496, 23.072], [8.29, 4.129, 22.775], [3.034, 3.799, 24.585], [10.363, 1.667, 16.883], [6.492, 5.409, 20.903], [6.32, 4.135, 18.776], [6.819, 2.536, 19.98], [1.286, 6.66, 22.582], [6.538, 5.245, 23.06], [6.534, 1.36, 24.548], [1.282, 7.902, 24.172], [8.306, 4.948, 19.04], [4.784, 7.903, 24.172], [4.862, 5.624, 18.77], [10.029, 9.047, 24.596], [2.534, 5.412, 17.016], [1.055, 6.858, 20.509], [1.306, 0.528, 18.748], [8.197, 6.596, 20.352], [1.284, 2.656, 24.165], [3.033, 6.604, 24.538], [4.788, 4.128, 22.773], [3.034, 1.357, 24.538], [1.281, 1.408, 22.582], [5.779, 3.085, 17.278], [10.121, 3.981, 19.25], [8.28, 7.903, 24.173], [2.999, 5.877, 20.78], [3.004, 4.529, 18.901], [3.033, 10.491, 23.066], [8.408, 1.366, 20.39], [4.928, 6.743, 20.445], [1.018, 5.65, 18.888], [10.014, 5.442, 20.951], [1.567, 4.874, 14.622], [4.46, 3.4, 19.873], [4.791, 1.408, 22.584], [3.033, 9.046, 24.594], [4.958, 1.601, 20.456], [9.291, 2.124, 18.582], [8.281, 1.409, 22.585], [1.286, 4.129, 22.771], [6.53, 9.05, 24.6], [3.037, 5.243, 23.06], [10.034, 6.606, 24.54], [6.536, 3.803, 24.586], [10.585, 7.782, 17.9], [2.984, 2.99, 17.657], [8.365, 10.06, 19.448], [1.462, 1.951, 15.482], [3.079, 9.797, 18.855], [1.608, 3.388, 19.901], [6.61, 9.057, 10.875], [2.356, 3.708, 16.04], [9.909, 2.707, 20.861], [1.081, 4.003, 12.216], [2.515, 0.93, 14.128], [11.16, 6.378, 16.878], [1.734, 8.629, 19.828], [8.172, 10.127, 16.016], [9.492, 5.929, 16.25], [7.245, 7.814, 13.194], [6.573, 2.192, 14.63], [7.017, 5.089, 16.566], [7.739, 6.862, 16.599], [4.338, 0.632, 14.666], [6.942, 10.064, 17.344], [1.059, 8.529, 10.745], [5.897, 3.856, 15.409], [9.782, 7.898, 20.395], [4.503, 8.401, 19.368], [5.537, 8.23, 14.001]]}, "run_times": ["melt and quench of 2 cells with the learned potential PET-MAD, 64 runs (170 atoms): 2,131 to 8,545 s each on 4 vCPUs (AMD EPYC, Intel Xeon).", "r²SCAN relaxation, 128 runs (170 atoms): 104 to 881 s each on 16 vCPUs (AMD EPYC, Intel Xeon).", "HSE06 single point, 3 runs (170 atoms): 659 to 1,040 s each on 16 vCPUs (AMD EPYC, Intel Xeon)."]}